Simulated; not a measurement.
{"formula": "BaNbSbO6", "space_group": "P-31c", "property": "doping limits", "method": {"name": "r²SCAN supercells of the charged native defects, at one k-point, corrected for their size, and set against HSE06's band edges", "program": "VASP 6.6.1, with our DFT code for the band edges and the permittivity, and pydefect 0.10.1 for the correction", "known_error": "Where two crystals' limits differed by 0.75 eV or more, the one with the lower value had reached the higher measured carrier density in 26 of 26 p-type pairs, mostly against three oxides, and 36 of 47 n-type ones, and in wide gaps the limits can be too hopeful by 0.7 eV or more."}, "notes": ["The limits are from vacancies of Ba, Nb, Sb and O; interstitial Ba, Nb, Sb and O; the antisites O on Ba, O on Nb, O on Sb, Ba on O, Nb on O, Nb on Ba, Sb on O, Sb on Ba and Sb on Nb. Net charges are in brackets, with any spin. With its electrons paired, each is taken at its usual charges, or, if it has none, at growing charges of both signs, up to one that is too great for it, and beyond 4 only as far as its ions' full charges lead. Unpaired electrons are tried where one of those states has a level for them. A listed state needn't be the defect's stable one anywhere in the gap, and at a high charge may include carriers that the host traps beside it. The supercell has 72 atoms, and its images lie 10.7 Å apart. There, at one mean-value k-point, away from Γ, VASP relaxed 113 defect structures with PBEsol, and then, with r²SCAN, each defect's best at each charge that it held. A relaxation stops, often at its first step in the second functional, once it is predicted to gain under 4 meV more in the first or 8 meV in the second, and that gain is counted. One that runs out of steps may have up to 50 meV left. The size correction (after Kumagai and Oba) uses a static permittivity of 12.2 to 15.5 by axis.", "A limit is the Fermi level at which the first of these native defects costs nothing, and says nothing of whether a dopant dissolves or is shallow.", "The remaining notes are on the crystal's structure and ground state.", "In a wide-gap oxide of Ti, V, Nb, Ta, Mo or W, the gap in r²SCAN is typically 0 to 15% below the measured edge of absorption, by our tests."], "structure": {"cell": {"a": 5.368, "c": 11.401}, "sites": [["Ba", "2b", 0, 0, 0], ["Nb", "2c", "1/3", "2/3", 0.25], ["Sb", "2d", "2/3", "1/3", 0.25], ["O", "12i", 0.0012, 0.393, 0.6523]], "relaxed_in": "r²SCAN", "starting_structure": "a calculated one from the Alexandria database"}, "values": {"host_band_gap_eV": 4.21, "p_type_limit_above_valence_band_eV": 1.38, "n_type_limit_below_conduction_band_eV": -0.4, "growth_for_these_limits": "the best for each doping", "are_only_lower_bounds": true}, "ground_state": {"method": "r²SCAN", "program": "our DFT code", "energy_above_hull_meV_per_atom": 47, "magnetic_order": "none"}, "notes_on_the_results": {"notes": ["Aligned by the mean electrostatic potential, HSE06's valence-band top lies 0.77 eV below r²SCAN's, and its conduction-band bottom 0.35 eV above r²SCAN's, whose gap is 3.08 eV with the supercell's settings. These values leave out spin–orbit coupling, which hardly changes the ground state's gap. HSE06 can make a gap this wide too narrow, and both limits too hopeful. In our tests the limits were up to 0.7 eV too hopeful in main-group oxides and nitrides, and the gaps fell shortest in salts, while those of titanates and a tantalate were about right. The chemical potentials are bounded by the crystal's competing phases, calculated in our DFT code with r²SCAN at 0 K, and by O₂ at 1000 K and 1 bar, with free energies from CODATA and the NIST-JANAF tables. Any lower form of its own formula is ignored. These energies put the crystal 47 meV per atom above its competing phases of other formulas, so it is taken as level with them, which narrows the chemical potentials' range or fixes them.", "p-type limit: 1.38 eV, counted from the valence-band top into the gap. With the Fermi level there, interstitial Sb (5+) costs nothing. This is with chemical potentials, counted from the elements at 0 K, of −5.86 eV for Ba, −7.82 eV for Nb, −3.11 eV for Sb and −1.10 eV for O, in equilibrium with O₂ gas at 1000 K and 1 bar, solid BaNb₂O₆ from the Materials Project, solid BaSb₂O₆ from the Materials Project and solid Ba₅Nb₄O₁₅ from the Materials Project.", "In that growth, with the Fermi level at the valence-band top, the formation energies, in the order in which the donors would pin it, are −6.89 eV for interstitial Sb (5+), −2.67 eV for interstitial Ba (2+), −2.61 eV for the O vacancy (2+), −6.25 eV for interstitial Nb (5+), −4.88 eV for interstitial Sb (4+, spin 1/2), −3.57 eV for interstitial Sb (3+), −4.56 eV for Ba on O (4+), −3.97 eV for interstitial Nb (4+, spin 1/2), −2.00 eV for Ba on O (3+, spin 1/2), −2.51 eV for Sb on O (5+), −1.46 eV for Sb on Ba (3+), −1.39 eV for Nb on Ba (3+), −1.24 eV for Sb on O (4+, spin 1/2), −0.25 eV for Ba on O (2+), 0.03 eV for Sb on Ba (2+, spin 1/2), 0.10 eV for Sb on Ba (+), 0.11 eV for the O vacancy (+, spin 1/2), 0.98 eV for Nb on Ba (2+, spin 1/2), 1.30 eV for Sb on O (2+, spin 1/2), 2.54 eV for Nb on O (3+, spin 1), 3.90 eV for O on Ba (3+, spin 3/2), 4.68 eV for O on Ba (2+, spin 1), 5.22 eV for Nb on O (2+, spin 1/2), 5.92 eV for O on Sb (2+, spin 1/2), 6.27 eV for O on Nb (2+, spin 1/2), 4.59 eV for Sb on O (+), 5.68 eV for O on Ba (+, spin 1/2), 6.65 eV for O on Sb (+) and 7.35 eV for O on Nb (+). For O on Nb (3+), Nb on O (+), a lower form of Nb on O (3+, spin 1), Nb on O (5+), Nb on O (7+), Nb on O (4+), a lower form of Nb on Ba (3+), a lower form of Sb on O (+), Sb on O (3+), a lower form of Sb on O (5+) and Sb on O (7+) there is only a rough estimate from PBEsol, by which each would pin the Fermi level later. Interstitial Sb (5+) has 6 O at 2.04 Å.", "n-type limit: −0.40 eV, counted from the conduction-band bottom into the gap, and so inside the band. Only with the Fermi level there would interstitial O (2−) cost nothing. In a gap this wide, the error in that edge leaves it open whether n-type doping is hindered. This is with chemical potentials, counted from the elements at 0 K, of −4.61 eV for Ba, −4.71 eV for Nb, 0.00 eV for Sb and −2.34 eV for O, in equilibrium with elemental Sb, solid BaNb₂O₆ from the Materials Project, solid BaSb₂O₆ from the Materials Project and solid Ba₅Nb₄O₁₅ from the Materials Project.", "In that growth, with the Fermi level at the conduction-band bottom, the formation energies, in the order in which the acceptors would pin it, are 0.80 eV for interstitial O (2−), 1.09 eV for the Ba vacancy (2−), 3.22 eV for the Sb vacancy (5−), 3.94 eV for the Sb vacancy (4−, spin 1/2), 5.45 eV for the Nb vacancy (5−), 6.65 eV for O on Sb (5−), 5.83 eV for the Nb vacancy (4−, spin 1/2), 6.76 eV for O on Sb (4−, spin 1/2), 2.04 eV for interstitial O (−, spin 1/2), 6.96 eV for O on Sb (3−), 5.39 eV for O on Ba (2−), 8.29 eV for O on Nb (3−), 7.90 eV for O on Sb (2−, spin 1/2), 9.19 eV for O on Nb (2−, spin 1/2), 6.53 eV for O on Ba (−, spin 1/2), 9.94 eV for O on Sb (−) and 11.16 eV for O on Nb (−). For O on Nb (5−), Nb on O (−) and Sb on O (−) there is only a rough estimate from PBEsol, by which each would pin the Fermi level later. Interstitial O (2−) has 1 Sb at 2.05 Å, 1 Nb at 2.12 Å, 1 O at 2.36 Å and 2 Ba at 2.79 to 2.83 Å, and one O atom has moved 0.8 Å away from it.", "O on Ba (4+) and O on Sb (3+) are left out, since each doesn't hold that charge here, and takes electrons from the valence band or from distant atoms. O on Ba (4−), O on Ba (3−), O on Nb (7−), O on Nb (6−), O on Sb (7−), O on Sb (6−), Ba on O (2−), Nb on O (3−), Sb on O (3−), Sb on Nb (2−) and Sb on Nb (−) are left out, since each doesn't hold that charge here, and gives electrons to the conduction band or to distant atoms. Whether a defect holds a charge was tested only in PBEsol or r²SCAN, so a state that is left out might be held with the Fermi level between r²SCAN's band edge and HSE06's. The n-type limit lies beyond r²SCAN's own band edge, so such a state could pin the Fermi level sooner. Nb on Sb wasn't calculated, being neutral at the ions' usual charges. But such an added ion may take another charge, so a limit may be too hopeful. One of the runs for each of O on Ba (4−) and O on Nb (5−) gave no usable energy, so a cheaper form may have been missed. A hole or an electron in a wide orbital that is made of a band's own states is taken to move with that band's edge from r²SCAN to HSE06. The formation energies above include that change, which is 0.77 eV for Sb on Ba (2+, spin 1/2)."]}, "run_times": {"this_property": ["Our DFT code, r²SCAN single point (18 atoms, 48 k-points): 11 s on 4 vCPUs (AMD EPYC).", "Our DFT code, HSE06 single point (18 atoms, 32 k-points): 29 s on 16 vCPUs (AMD EPYC).", "Our DFT code, r²SCAN single point with band energies (18 atoms, 75 k-points, bands at 4 k-points): 9 s on 4 vCPUs (AMD EPYC).", "Our DFT code, r²SCAN DFPT Γ-point phonons, permittivity and Born charges with their ground state (18 atoms, 48 k-points, further k-points of its own for the field's response): 33 s on 16 vCPUs (AMD EPYC).", "pydefect, finite-size charge corrections, 160 runs: 2 to 4 s each on 4 vCPUs, summing to 6.0 min.", "Its runs, timed or not, include those on the perfect crystal, and any on an element, but not those behind its hull of competing phases."]}}